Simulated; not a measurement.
{"formula": "Ni2Zn", "space_group": "P-3m1", "property": "relaxed structure and formation energy", "method": {"name": "r²SCAN", "program": "dft", "known_error": "On magnetic metals in our tests, it missed measured formation enthalpies by 0.08 eV per atom and volumes by 2% on average. Its competing phases and elements may have used any of our builds. Put on one zero, their energies agreed within 0.13 meV per atom in nine of ten, but about one magnetic run in fifty ended in another state."}, "notes": ["A learned potential took the relaxation's first steps, and DFT finished it. No distortion of lower symmetry was looked for, except any that an order of spins or orbitals brings, so the crystal may be unstable against one.", "The hull is built from a list of measured and predicted phases of these elements, in the same method. Most of those were relaxed by a learned potential and then loosely by DFT, which in a few left the potential's cell as it was.", "In our tests the cohesive energies of 22 transition metals missed by 0.4 eV per atom on average, and a compound carries its elements' errors in proportion.", "The states at the Fermi level are averaged over about 0.1 eV.", "A label such as Ni1 counts that element's sites, in the structure's order.", "The formation energy is relative to ferromagnetic fcc Ni and hcp Zn."], "caution": "Some of these results are doubtful; see the notes after them.", "values": {"formation_energy_eV_per_atom": -0.125, "energy_above_hull_meV_per_atom": 44, "cohesive_energy_eV_per_atom": 3.72, "band_gap_eV": 0.0, "states_at_fermi_level_per_eV_per_atom": 0.45, "unenhanced_sommerfeld_coefficient_mJ_per_K2_per_mol_of_atoms": 1.07, "density_g_per_cm3": 9.07, "volume_Å3_per_atom": 11.15, "magnetic_order": "ferromagnetic", "kind_of_order_is_decided_in_this_method": false, "net_moment_μB_per_formula_unit": 0.14, "dimensions_of_bonding": 3, "is_polar": false, "nearest_neighbours_Å": {"Ni–Zn": 2.4, "Ni–Ni": 2.44}, "neighbours": {"Ni1": "8 Ni at 2.44 Å and 6 Zn at 2.79 Å", "Ni2": "8 Ni (2 at 2.44 and 6 at 2.81 Å) and 6 Zn at 2.45 Å", "Ni3": "5 Zn (1 at 2.40, 3 at 2.42 and 1 at 2.49 Å) and 9 Ni (3 at 2.44, 3 at 2.81 and 3 at 2.82 Å)", "Zn": "11 Ni (8 at 2.40 to 2.49 and 3 at 2.79 Å) and 3 Zn at 2.87 Å"}, "lowest_mixture_of_other_formulas": [{"formula": "NiZn", "space_group": "P4/mmm", "share_of_atoms": 0.667, "formation_energy_eV_per_atom": -0.254, "structure_is_from": "the Materials Project"}, {"formula": "Ni", "share_of_atoms": 0.333}], "energy_above_that_mixture_meV_per_atom": 44}, "structure": {"cell": {"a": 3.977, "c": 4.884}, "sites": [["Ni", "1a", 0, 0, 0], ["Ni", "1b", 0, 0, 0.5], ["Ni", "2d", "1/3", "2/3", 0.1674], ["Zn", "2d", "1/3", "2/3", 0.6764]], "relaxed_in": "r²SCAN", "before_relaxation": {"source": "a calculated one from the Alexandria database", "space_group": "P-3m1", "cell": {"a": 4.037, "c": 4.946}, "sites": [["Ni", "1a", 0, 0, 0], ["Ni", "1b", 0, 0, 0.5], ["Ni", "2d", "1/3", "2/3", 0.1689], ["Zn", "2d", "1/3", "2/3", 0.6781]]}}, "notes_on_the_results": {"notes": ["Another structure of this formula, one built by analogy with a form of Pd₂Zn, in space group Pnma, lies 16 meV per atom below the crystal. That structure has a formation energy of −0.140 eV per atom and 11.2 Å³ per atom, and is listed with 12 atoms in its primitive cell. On its own mesh of k-points, that structure's gap is zero in r²SCAN.", "The magnetic order is undecided, since the lowest states are too close to rank with confidence. DFT often gives a metal weak moments that the real one lacks, so this one's may not be real."]}, "run_times": {"relaxation_and_ground_state": ["The learned potential PET-OMat, first guess at the structure, which DFT may not use (6 atoms): 9 s on 4 vCPUs (AMD EPYC).", "r²SCAN single point, 12 runs: from 4 s (6 atoms, 525 k-points, light settings) to 17 s (6 atoms, 1,920 k-points, spin-polarised) on 4 vCPUs (AMD EPYC), summing to 1.9 min.", "r²SCAN single point, 3 runs (12 atoms, spin-polarised): from 11 s (350 k-points, light settings) to 25 s (960 k-points) on 16 vCPUs (AMD EPYC), summing to 50 s.", "r²SCAN relaxation (6 atoms, 486 k-points, 6 steps): 7 s on 4 vCPUs (AMD EPYC).", "r²SCAN single point with band energies (6 atoms, 1,920 k-points, bands at 394 k-points, spin-polarised): 13 s on 16 vCPUs (AMD EPYC).", "Together these used 26 vCPU-minutes."]}}